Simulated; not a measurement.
{"formula": "Ti6IrAu", "space_group": "Pm-3", "property": "magnetic ground state among collinear orders", "method": {"name": "r²SCAN", "program": "dft", "known_error": "On metals with no moment on V to Ni or in an f shell in our tests, it told rightly whether a magnet has a net moment or is an antiferromagnet in 4 of 7, gave moments to 7 of 18 that have no magnetic order, and made weak magnets' moments several times too large. Its competing phases and elements may have used any of our builds. Put on one zero, their energies agreed within 0.13 meV per atom in nine of ten, but about one magnetic run in fifty ended in another state."}, "notes": ["The moments are spins alone, and a site's is that within a sphere whose radius is about 0.4 of its atom's shortest bond.", "The values with spin–orbit coupling rest on a further run, with no atom moved and the spins started along c. All the others leave it out.", "The polarisation is averaged over about 0.1 eV."], "caution": "Some of these results are doubtful; see the notes after them.", "values": {"magnetic_order": "ferrimagnetic", "kind_of_order_is_decided_in_this_method": false, "net_moment_μB_per_formula_unit": 0.97, "magnetisation_T": 0.088, "site_moments_μB": {"Ti": [0.38, -0.41]}, "spin_polarisation_at_fermi_level_percent": 1, "with_spin_orbit": {"sizes_of_spin_moments_μB": {"Ti": 0.39}, "net_spin_moment_μB_per_formula_unit": 1.0}, "without_it_on_the_same_k_points": {"sizes_of_spin_moments_μB": {"Ti": 0.39}, "net_spin_moment_μB_per_formula_unit": 1.01}, "list_of_orders": [{"order": "the ground state's order (spins opposed in none of the Ti–Ti pairs at 2.49 Å, none at 2.56 Å and 2/3 at 3.09 Å)", "energy_meV_per_magnetic_atom": -7.1}, {"order": "spins opposed in all of the Ti–Ti pairs at 2.49 Å, none at 2.56 Å and half at 3.09 Å", "energy_meV_per_magnetic_atom": -5.3}, {"order": "spins opposed in none of the Ti–Ti pairs at 2.49 Å, none at 2.56 Å and all at 3.09 Å (0.4 μB on only 2/3 of the Ti)", "energy_meV_per_magnetic_atom": -2.9}, {"order": "parallel spins", "energy_meV_per_magnetic_atom": 0}]}, "structure": {"cell": {"a": 5.05}, "sites": [["Ti", "6f", 0.2467, 0, 0.5], ["Ir", "1a", 0, 0, 0], ["Au", "1b", 0.5, 0.5, 0.5]], "relaxed_in": "r²SCAN", "starting_structure": "a calculated one, made by putting other elements into a structure from the Materials Project or the Crystallography Open Database and relaxing it with the learned potential PET-OMat"}, "ground_state": {"method": "r²SCAN", "program": "dft", "energy_above_hull_meV_per_atom": 3}, "notes_on_the_results": {"notes": ["By their coarse meshes of k-points, the list's energies can be several meV off.", "The magnetic order is undecided, since the lowest states are too close to rank with confidence. One of them has opposed spins and no net moment, and the values are for another. Spins are parallel out to 2.56 Å, and opposed in 2/3 of the Ti–Ti pairs at 3.09 Å. DFT often gives a metal weak moments that the real one lacks, so this one's may not be real.", "This is the lowest state found from ten collinear starts. The list's distances and energies, per Ti, are from rougher runs with fewer k-points, on the structure relaxed from parallel spins. With the two compared states relaxed and with the full k-points, this state lies 7.3 meV per Ti below parallel spins. The list leaves out further states, from +1.1 up."]}}